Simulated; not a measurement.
{"material": "amorphous Si₇₃Al₂₀Ta₇ oxide", "family": "silicate, aluminate and oxynitride glasses", "design": {"Al": 20, "Mg": 0, "Sr": 0, "La": 0, "Y": 0, "Sc": 0, "Ta": 7, "Ti": 0, "nitrogen": 0}, "nominal_atomic_percent": {"Si": 24.87, "Al": 6.81, "Ta": 2.38, "O": 65.93}, "method": "A learned potential (a NEP fitted to r²SCAN) cooled 16 melts of about 400 atoms from 3923 K at 7 K/ps in LAMMPS. Anions were kept from pairing in the melts, and any percentage of N in the name is of the anions. The densities and neighbours are the potential's, at 300 K, over the 16 that stayed amorphous. The mean coordination counts the anions around a cation, which lie within 2.4 Å of Al, 2.1 Å of Si and 2.6 Å of Ta. The neighbours are counted in the same way. The rest are means over small cells, which the potential quenched faster. r²SCAN in the DFT code relaxed the atoms without spin, in a cell whose volume the potential had set, and HSE06 was run on the result. A gap lies between a cell's highest filled and lowest empty levels at Γ, so tail and defect states count. The formation energy is from the elements' crystals and O₂ and N₂ molecules, with no correction. The quench is many orders of magnitude faster than any real melt's, and the glass has no hydrogen or pores, so a deposited film may be denser or lighter. This composition may crystallise or unmix when it is really melted.", "check_against_measurements": {"summary": "This method's density was compared with 56 measurements on bulk silicate, aluminate and oxynitride glasses, of which 23 were new after the potential's last refit. It was 4% low on average and 11% low at worst, in the only glass with Ta, and a change between two glasses was off by 3.7% (root mean square). Only one glass had Ti, and every one with nitrogen also had Mg, Sr, Sc, Y or La. The number density is the same quantity over the known mean mass, so it has the same errors. No deposited film was compared, and nor was any gap, formation energy or coordination number.", "properties": {"density": {"bar": "met", "least_change_taken_as_resolved": "8%"}, "number density": {"bar": "met", "least_change_taken_as_resolved": "8%"}}}, "density_g_per_cm3": {"mean": 2.606, "standard_error": 0.017}, "atoms_per_nm3": {"mean": 66.289, "standard_error": 0.402}, "mean_coordination": {"mean": 4.072, "standard_error": 0.006}, "formation_energy_ev_per_atom": {"mean": -2.938, "standard_error": 0.007}, "r2scan_gap_ev": {"mean": 4.297, "standard_error": 0.204}, "hse06_gap_ev": {"mean": 5.503, "standard_error": 0.197}, "each_glass_density_g_per_cm3": [2.601, 2.541, 2.574, 2.674, 2.665, 2.713, 2.639, 2.477, 2.468, 2.643, 2.619, 2.607, 2.639, 2.603, 2.673, 2.555], "neighbours": {"Al": {"O": {"number": 4.067, "distance_angstrom": 1.783}}, "Si": {"O": {"number": 4.001, "distance_angstrom": 1.626}}, "Ta": {"O": {"number": 4.836, "distance_angstrom": 1.946}}}, "small_cells": {"asked": 6, "relaxed": 6, "with_hse06": 6, "whose_relaxation_ended_early": 0, "with_crystalline_order": 0}, "run_times": ["a learned potential's quench at 7 K/ps in LAMMPS, 4 melts to a run, 4 runs (399 to 402 atoms): 4,090 to 4,107 s each on 4 vCPUs (AMD EPYC).", "a learned potential's quench of 6 small cells in LAMMPS (82 atoms): 162 s on 4 vCPUs (Intel Xeon).", "r²SCAN relaxation, 6 runs (77 to 82 atoms): 25 to 90 s each on 16 vCPUs (AMD EPYC, Intel Xeon).", "r²SCAN single point, 6 runs (77 to 82 atoms): 6 to 22 s each on 16 vCPUs (AMD EPYC, Intel Xeon).", "HSE06 single point, 6 runs (77 to 82 atoms): 11 to 24 s each on 16 vCPUs (AMD EPYC, Intel Xeon)."]}